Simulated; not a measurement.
{"formula": "TaF5", "space_group": "C2/m", "property": "lattice thermal conductivity", "of": {"temperature_K": 600}, "method": {"name": "the phonons' Boltzmann equation with three-phonon, four-phonon and isotope scattering, and wave-like tunnelling between branches, on forces from r²SCAN+rVV10", "program": "The DFT code, phono3py 4.13 and FourPhonon 1.3, with our own scripts for the force constants", "known_error": "In our tests near 300 K, some in PBEsol, crystals that were too anharmonic for this method or had imaginary modes came out at 0.3 to 4 times the measured value."}, "notes": ["An element's sites are numbered in the order in which the structure lists them.", "Wavevectors q are in the reciprocal axes of the conventional cell.", "The values leave out spin–orbit coupling.", "The remaining notes are on the crystal's structure and ground state.", "In a crystal of molecules, the gap in r²SCAN+rVV10 was typically 35 to 45% narrower than by G₀W₀ in our tests."], "caution": "Some of these results are doubtful; see the notes after them.", "values": {"conductivity_W_per_m_K": null}, "structure": {"cell": {"a": 9.354, "b": 14.147, "c": 4.857, "beta": 98.85}, "sites": [["Ta", "4g", 0, 0.2057, 0], ["Ta", "4i", 0.2628, 0, 0.7391], ["F", "4i", 0.1266, 0, 0.4163], ["F", "4i", 0.3505, 0, 0.1134], ["F", "8j", 0.1142, 0.1875, 0.3463], ["F", "8j", 0.1232, 0.0962, 0.8794], ["F", "8j", 0.1221, 0.2913, 0.8731], ["F", "8j", 0.1278, 0.4018, 0.359]], "relaxed_in": "r²SCAN+rVV10", "starting_structure": "a measured one from the Crystallography Open Database"}, "ground_state": {"method": "r²SCAN+rVV10", "program": "dft", "energy_above_hull_meV_per_atom": 0, "magnetic_order": "none"}, "notes_on_the_results": {"notes": ["The conductivity isn't settled, since at 600 K the calculated widths of its phonons are on average 15.6% of their frequencies, counting none as over 100%, and we trust this perturbation theory only up to 8%. Without four-phonon scattering, whose calculated rates are unsure once they are so high, the mean width would be 6.9%. The fitted force constants give no imaginary phonon.", "Much of the heat would pass by tunnelling between modes, which this method overestimates in a crystal of weakly bound layers, chains or molecules. The solution itself came to 0.72 W/(m K), as a mean over directions. That and the figures below may be far off, and count as no values. In our tests, crystals that were too anharmonic mostly came out at 0.4 to 0.9 times their measured conductivities, but CuI at 4 times. The force constants were fitted to the forces in 70 randomly displaced supercells, with Born charges found by perturbation theory with r²SCAN.", "By direction, the solution came to 0.70 W/(m K) along a, 0.73 along b and 0.74 along c, and its principal values are 0.67, 0.73 and 0.76. The lowest lies 26° from the normal to b and c. The lowest isn't settled, since much of it is tunnelling between modes, which this method overestimates across weakly bound layers or chains. The middle principal value, 0.73, may be too high, since 76% of it is tunnelling between modes, which this method overestimates across weakly bound chains or molecules.", "The heat capacity is 2.93 MJ/(m³ K). In displacements as large as classical thermal motion's, the cubic forces are 24% of the harmonic ones. The strongest bonds set that figure, which says little of a loosely held atom. Over all the modes, most of which carry little heat, the phonons' widths are on average 15.6% of their frequencies, and would be 6.9% without four-phonon scattering. Four-phonon collisions make 35% of the scattering of those that carry the heat.", "Half of the heat is carried by phonons below 32 cm⁻¹, and nine tenths below 508, in a spectrum that reaches 757 and whose widest gap runs from 318 to 449. Half is carried by free paths of over 2.3 nm, in modes that hold 1.0% of the heat capacity. Half is carried by phonons that are faster than 1.4 km/s, and half by those that live longer than 1.8 ps. These medians follow whichever modes still carry the heat, so more scattering can raise them.", "By frequency, in steps of 100 cm⁻¹ from zero, the shares of the heat are 72, 8, 9, 0, 0, 5 and 4%, with 2% above 700. By branch, counted from the lowest at each wavevector, the first 6 carry 22, 24, 19, 2, 2 and 1%, and the other 66 together 30%.", "These are the 8 modes with the largest shares of the heat on this mesh of 270 wavevectors, each with its number of equivalent wavevectors, its frequency, speed and lifetime, and their joint share: branch 3 at q = (0, 0, 1/9), ×2, 19 cm⁻¹, 2.4 km/s, 4.6 ps, 2.3%; branch 2 at q = (1/5, 1/3, 0), ×4, 19 cm⁻¹, 1.7 km/s, 5.0 ps, 2.1%; branch 3 at q = (0, 1/3, 0), ×2, 20 cm⁻¹, 2.5 km/s, 3.7 ps, 2.0%; branch 2 at q = (0, 0, 1/9), ×2, 13 cm⁻¹, 1.7 km/s, 7.9 ps, 2.0%; branch 3 at q = (1/5, 0, 0), ×2, 19 cm⁻¹, 2.5 km/s, 3.9 ps, 1.9%; branch 3 at q = (0, 1/3, 1/9), ×4, 27 cm⁻¹, 2.2 km/s, 2.5 ps, 1.9%; branch 2 at q = (1/5, 0, 0), ×2, 14 cm⁻¹, 1.9 km/s, 6.4 ps, 1.7%; branch 1 at q = (1/5, 0, 0), ×2, 12 cm⁻¹, 1.6 km/s, 8.4 ps, 1.7%. The modes nearest Γ also stand for the longer waves that the mesh misses, so their shares, and those of the lowest frequencies, depend on the mesh. The four-phonon rates are sampled at random, so the lifetime and share of a mode that is scattered mostly that way can be far off.", "It would be 32% higher without four-phonon scattering, the same with one isotope of each element, and the same by relaxation times, which treat every collision as resisting the flow. Tunnelling between modes gives 71% of it, or 0.51 W/(m K), which is left out of the shares of the heat above. Our own correction for the longest sound waves, which phono3py's mesh samples poorly, gives 4% of the conductivity. In grains of 100 nm, whose walls scatter every phonon, it is 0.71 W/(m K), or 99% as much. That includes 0.51 W/(m K) of tunnelling, which was calculated again with the walls' scattering added to the modes' widths. Of the heat in those grains, tunnelling aside, half is carried below 34 cm⁻¹ and nine tenths below 513, and the lowest three branches carry 64%. Tunnelling isn't calculated again for the mean values without four-phonon scattering and with one isotope of each element, but is held at 0.51 W/(m K).", "By the fitted force constants, the lowest optical mode at Γ is 46 cm⁻¹, with 58% of its kinetic energy on Ta (32% on Ta1 and 25% on Ta2) and 42% on F (18% on F6); and the lowest mode of the waves that double the cell, at q = (1/2, 1/2, 0), is 24 cm⁻¹, with 66% of its kinetic energy on Ta (34% on Ta1 and 32% on Ta2) and 34% on F. Under 40 cm⁻¹ the fit can be off by tens of cm⁻¹, and can hide a weak instability. A mode can be low because its atoms are heavy, so these shares needn't show which atom is held most loosely.", "At 600 K its phonons are strongly damped. Heat then also shifts their frequencies, which is left out, and can change the value by a third or more.", "A separate calculation of its harmonic spectrum, by frozen waves, found no imaginary mode at its own wavevectors.", "The remaining notes are on the crystal's structure and ground state.", "Its volume ends 7% smaller than in the measured structure from which it began. The calculation leaves out thermal and zero-point expansion."]}, "run_times": {"this_property": ["Drawing of randomly displaced supercells: 2 s on 4 vCPUs (AMD EPYC).", "r²SCAN+rVV10 single point, 74 runs: from 5 s (72 atoms, 4 k-points) to 36 s (120 atoms, 6 k-points) on 16 vCPUs (Intel Xeon), summing to 18 min.", "r²SCAN DFPT permittivity and Born charges with their ground state (24 atoms, 36 k-points, further k-points of its own for the field's response): 11 s on 16 vCPUs (Intel Xeon).", "phono3py and FourPhonon, phonon Boltzmann transport with three-phonon scattering and randomly sampled four-phonon processes, after a fit of force constants to given forces (24 atoms, 270 three-phonon q-points): 4.0 min on 16 vCPUs (AMD EPYC).", "Together these used 5.8 vCPU-hours."]}}